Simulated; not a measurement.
{"formula": "LiMnBr3", "space_group": "P2_1/m", "property": "effective masses", "method": {"name": "r²SCAN+U+rVV10 without spin–orbit coupling or phonons, as the bare bands' conductivity masses, averaged over each edge's carriers at 300 K", "program": "The DFT code and BoltzTraP2 26.3.1", "known_error": "We have no test on magnets, whose masses depend strongly on the functional and the U."}, "notes": ["The layers lie in the ab plane.", "A carrier's mass is the harmonic mean over directions.", "The distance to the next band is the least at one k-point, among the states within 0.1 eV of the edge.", "The masses are averaged over magnetic domains.", "The moments are held in their order, which a real crystal may have lost at 300 K. Another order, even of nearly the same energy, can halve or double a heavy mass.", "These masses can depend strongly on the U, and with the same U two codes differed by a quarter in one of our tests. Real carriers in such a crystal may hop as small polarons, which are left out.", "The remaining notes are on the crystal's structure and ground state.", "In our tests on five chlorides and bromides, the gap in r²SCAN with a U was up to 1.5 eV too narrow.", "r²SCAN+U+rVV10 can choose the wrong magnetic order, or give one to a crystal that really has none."], "caution": "The crystal's structure or ground state is in some doubt; see the notes after the results.", "structure": {"cell": {"a": 6.812, "b": 3.917, "c": 9.41, "beta": 90.28}, "sites": [["Li", "2e", -0.0775, 0.25, 0.2826], ["Mn", "2e", 0.5856, 0.25, 0.6895], ["Br", "2e", 0.2647, 0.25, 0.4996], ["Br", "2e", 0.5814, 0.25, 0.1712], ["Br", "2e", 0.9104, 0.25, 0.8271]], "relaxed_in": "r²SCAN+U+rVV10 (U = 1.7 eV on Mn)", "starting_structure": "a calculated one from the Alexandria database"}, "values": {"electron_mass_mₑ": 2.5, "electron_masses_by_direction_mₑ": {"along b": 0.96, "at 3° from c": 9.5, "at 3° from the normal to the bc plane": 15}, "electron_mass_within_layers_mₑ": 1.8, "electron_density_of_states_mass_mₑ": 4.6, "effective_density_of_conduction_states_at_300_K_per_cm3": 2.5e+20, "distance_to_the_next_conduction_band_of_its_spin_eV": 0.01, "hole_mass_mₑ": 2.4, "hole_masses_by_direction_mₑ": {"at 7° from [101]": 1.3, "along b": 3.0, "at 25° from [10−1]": 7.1}, "hole_mass_within_layers_mₑ": 3.2, "hole_density_of_states_mass_mₑ": 2.8, "effective_density_of_valence_states_at_300_K_per_cm3": 1.2e+20, "distance_to_the_next_valence_band_of_its_spin_eV": 0.15}, "ground_state": {"method": "r²SCAN+U+rVV10", "program": "dft", "energy_above_hull_meV_per_atom": 38, "magnetic_order": "antiferromagnetic"}, "notes_on_the_results": {"notes": ["The magnetic cell is twice as large as the crystal's primitive cell. That folds the bands, so the next band can be the same one, brought from another wavevector.", "The remaining notes are on the crystal's structure and ground state.", "The crystal's relaxation moved far from the starting structure."]}, "run_times": {"this_property": ["r²SCAN+U+rVV10 single point with band energies, 5 runs (20 atoms, 72 k-points, spin-polarised): from 53 s to 1.9 min (both of those: bands at 320 k-points) on 16 vCPUs, summing to 7.3 min.", "BoltzTraP2, band interpolation and Boltzmann transport (20 atoms, 22 bands, 586 irreducible k-points): 8 s on 4 vCPUs (AMD EPYC).", "Together these used 2.0 vCPU-hours."]}}